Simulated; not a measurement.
{"formula": "CrVO3", "space_group": "R-3", "property": "relaxed structure and formation energy", "method": {"name": "r²SCAN+U (U = 1 eV on Cr and 1 eV on V)", "program": "dft", "known_error": "On oxides and halides with a U in our tests, it missed measured formation enthalpies by 0.03 eV per atom and volumes by 1% on average. Its competing phases and elements may have used any of our builds. Put on one zero, their energies agreed within 0.13 meV per atom in nine of ten, but about one magnetic run in fifty ended in another state."}, "notes": ["A learned potential took the relaxation's first steps, and DFT finished it. No distortion of lower symmetry was looked for, except any that an order of spins or orbitals brings, so the crystal may be unstable against one.", "The hull is built from a list of measured and predicted phases of these elements, in the same method. Most of those were relaxed by a learned potential and then loosely by DFT, which in a few left the potential's cell as it was.", "The energies of the metals with a U, and of O₂, F₂ and Cl₂, each have a shift that is fitted to measured formation enthalpies.", "The formation energy is relative to Cr's fitted energy, V's fitted energy and O₂'s fitted energy.", "Its gap is called direct or indirect in the zone of the magnetic cell, which is twice as large as the crystal's primitive cell and folds its bands.", "In our tests on oxides, the gap in r²SCAN with a U missed measured ones by 0.5 eV on average, and was about as often too wide as too narrow.", "r²SCAN+U can choose the wrong magnetic order, or give one to a crystal that really has none."], "caution": "Some of these results are doubtful; see the notes after them.", "values": {"formation_energy_eV_per_atom": -2.445, "energy_above_hull_meV_per_atom": 1, "band_gap_eV": 1.21, "gap_is_direct": false, "least_direct_gap_eV": 1.25, "density_g_per_cm3": 5.05, "volume_Å3_per_atom": 9.93, "magnetic_order": "antiferromagnetic", "kind_of_order_is_decided_in_this_method": true, "net_moment_μB_per_formula_unit": 0.0, "dimensions_of_bonding": 3, "is_polar": false, "nearest_neighbours_Å": {"V–O": 1.97, "Cr–O": 1.98}, "neighbours": {"Cr": "6 O (3 at 1.98 and 3 at 2.02 Å) [CrO₆ octahedron, angles 82 to 99°]", "V": "6 O (3 at 1.97 and 3 at 2.07 Å) [VO₆ octahedron, angles 79 to 100°]", "O": "2 V at 1.97 and 2.07 Å and 2 Cr at 1.98 and 2.02 Å"}, "shortest_distances_of_other_pairs_Å": {"Cr–V": 2.73, "Cr–Cr": 2.91, "V–V": 2.92}, "lowest_mixture_of_other_formulas": [{"formula": "Cr2O3", "space_group": "R-3c", "share_of_atoms": 0.5, "formation_energy_eV_per_atom": -2.375, "structure_is_from": "the Materials Project"}, {"formula": "V2O3", "space_group": "C2/c", "share_of_atoms": 0.5, "formation_energy_eV_per_atom": -2.517, "structure_is_from": "the Materials Project"}], "energy_above_that_mixture_meV_per_atom": 1}, "structure": {"cell": {"a": 4.991, "c": 13.812}, "sites": [["Cr", "6c", 0, 0, 0.1531], ["V", "6c", 0, 0, 0.3504], ["O", "18f", 0.001, 0.3064, 0.7511]], "relaxed_in": "r²SCAN+U (U = 1 eV on Cr and 1 eV on V)", "before_relaxation": {"source": "a calculated one from the Open Quantum Materials Database", "space_group": "R-3", "cell": {"a": 5.059, "c": 13.813}, "sites": [["Cr", "6c", 0, 0, 0.1515], ["V", "6c", 0, 0, 0.3512], ["O", "18f", 0.0026, 0.3053, 0.7509]]}}, "notes_on_the_results": {"notes": ["Through its 6 O, Cr shares a face with 1 V, edges with 3 Cr, and corners with 9 V. Through its 6 O, V shares a face with 1 Cr, edges with 3 V, and corners with 9 Cr.", "Another structure of this formula, one from the Materials Project in space group R3c, lies 7 meV per atom above the crystal.", "Occupations of the d shells' natural orbitals, out of 1 for each spin, with U = 1 eV on Cr and 1 eV on V: Cr, majority 0.98 × 2, 0.97, 0.32 × 2 and minority 0.24 × 2, 0.10, 0.09 × 2; V, majority 0.96 × 2, 0.25 × 2, 0.19 and minority 0.21 × 2, 0.10, 0.07 × 2.", "The electrons with a U may settle in several states, and this is the lowest that a search found in this cell."]}, "run_times": {"relaxation_and_ground_state": ["The learned potential PET-OMat, first guess at the structure, which DFT may not use (10 atoms): 9 s on 4 vCPUs (AMD EPYC).", "r²SCAN+U single point, 17 runs: from 6 s (10 atoms, 98 k-points, light settings) to 11 s (20 atoms, 32 k-points, spin-polarised, light settings) on 4 vCPUs (AMD EPYC), summing to 2.6 min.", "r²SCAN+U single point, 11 runs (spin-polarised): from 7 s (20 atoms, 54 k-points, light settings) to 15 s (20 atoms, 256 k-points) on 16 vCPUs (AMD EPYC), summing to 1.8 min.", "r²SCAN+U search for the lowest filling of the orbitals, 2 runs (spin-polarised, light settings): 9 s (20 atoms, 16 k-points) and 30 s (10 atoms, 3×3×3 k-mesh) on 4 vCPUs (AMD EPYC).", "r²SCAN+U relaxation, 3 runs (spin-polarised): from 10 s (20 atoms, 49 k-points, 5 steps) to 22 s (20 atoms, 60 k-points, 6 steps) on 16 vCPUs (AMD EPYC), summing to 43 s.", "r²SCAN+U single point with band energies, 2 runs (20 atoms, 256 k-points, spin-polarised): 17 s (bands at 18 k-points) and 18 s (bands at 69 k-points) on 16 vCPUs (AMD EPYC).", "Together these used 63 vCPU-minutes."]}}